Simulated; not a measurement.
{"formula": "SnSe", "space_group": "Pnma", "property": "relaxed structure and ground state", "method": {"name": "r²SCAN+D3", "program": "dft", "in_general": "The crystal is relaxed with density functional theory in a plane-wave PAW code, using r²SCAN+D3, with spin. That is r²SCAN, a meta-GGA functional, with the D3(BJ) correction for dispersion forces. DFT starts from a learned potential's guess (PET-MAD or PET-OMat) where that lies near the starting structure, and from the starting structure too where the guess goes far. A few collinear magnetic orders are tried wherever a moment survives, and the relaxation keeps the starting symmetry unless such an order lowers it. All this is at 0 K, for perfectly ordered crystals, without zero-point energy, spin–orbit coupling or a Hubbard U. D3 adds an attraction between pairs of atoms, whose strength goes by their elements and their numbers of neighbours. It is used with Becke–Johnson damping and without its three-body term. D4 has one, but its pair terms differ too, since they depend on charges and have other fitted numbers. In the binding between layers, chains or molecules, that difference outweighed the triples in about half of 38 crystals that we compared. For some elements the pairs' strength can change abruptly with the number of neighbours, which put steps of up to 75 meV per atom in the energies of their measured crystals as we scaled the cells. Such steps turned up with Cr, Mn, Fe, Co, Ni, Ge, Mo, Tc, Ru, Pd, In, Sn, W, Re, Tl and Pb, though seldom with some of them."}, "notes": ["The dispersion term of r²SCAN+D3 can change abruptly with an atom's number of neighbours. As we scaled measured crystals' cells, this put steps of up to 6 meV per atom in the energies of some with Sn. We didn't check this crystal or its elements' references for such a step. One could make its cell and energy wrong."], "values": {"volume_Å3_per_atom": 27.25, "density_g_per_cm3": 6.02, "formation_energy_eV_per_atom": -0.474, "band_gap_eV": 0.91, "least_direct_gap_eV": 1.18, "magnetic_order": "none"}, "structure": {"cell": {"a": 11.527, "b": 4.115, "c": 4.595}, "sites": [["Sn", "4c", 0.1179, 0.25, 0.118], ["Se", "4c", 0.3534, 0.25, 0.0139]], "relaxed_in": "r²SCAN+D3", "starting_structure": "a calculated one from the Materials Project", "before_relaxation": {"space_group": "Pnma", "cell": {"a": 11.664, "b": 4.126, "c": 4.701}, "sites": [["Sn", "4c", 0.1188, 0.25, 0.1234], ["Se", "4c", 0.3514, 0.25, 0.0092]]}}, "notes_on_the_results": {"notes": ["Relaxed SnSe: space group Pnma, 8 atoms in the primitive cell, 27.25 Å³ per atom, 6.02 g/cm³", "Neighbours: Sn has 6 Se (3 at 2.76 to 2.77 and 3 at 3.47 to 3.49 Å) and 2 Sn at 3.58 Å. Se has 6 Sn (3 at 2.76 to 2.77 and 3 at 3.47 to 3.49 Å).", "The strongest bonds, judged by their lengths, form layers, and the shortest contact between those is Sn–Se at 3.49 Å.", "Formation energy: −0.474 eV per atom, from grey Sn (space group Fd-3m) and trigonal Se (space group P3_121).", "Magnetism: no moments survive from a start with parallel spins.", "Band gap (r²SCAN+D3): 0.91 eV, indirect, from a point near k = (0, 0, 0.31) to a point near k = (0, 0.33, 0). The least direct gap is 1.18 eV, at a point near k = (0, 0.32, 0). Here k is in the reciprocal axes of the conventional cell."]}, "run_times": {"this_calculation": ["r²SCAN+D3 single point (8 atoms, 40 k-points, spin-polarised): 40 s on 4 vCPUs (Intel Xeon).", "r²SCAN+D3 relaxation (8 atoms, 40 k-points, 10 steps): 1.9 min on 4 vCPUs (Intel Xeon).", "r²SCAN+D3 relaxation (8 atoms, 160 k-points, 8 steps): 75 s on 16 vCPUs (Intel Xeon).", "r²SCAN+D3 single point with band energies, 3 runs (8 atoms, 48 k-points): from 12 s (bands at 37 k-points) to 34 s (bands at 85 k-points) on 4 vCPUs (Intel Xeon), summing to 60 s.", "s-dftd3, D3 dispersion energies at several volumes (8 atoms): 1 s on 4 vCPUs (AMD EPYC).", "Together these used 34 vCPU-minutes."]}}